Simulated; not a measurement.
{"formula": "ThRuIn", "space_group": "C2/m", "property": "relaxed structure and formation energy", "method": {"name": "r²SCAN", "program": "our DFT code", "known_error": "On alloys and other crystals with few anions or none in our tests, it missed measured formation enthalpies by 0.05 eV per atom and volumes by 1.5% on average. Its competing phases and elements may have used any of our builds. Put on one zero, their energies agreed within 0.13 meV per atom in nine of ten, but about one magnetic run in fifty ended in another state."}, "notes": ["A learned potential took the relaxation's first steps, and DFT finished it. No distortion of lower symmetry was looked for, except any that an order of spins or orbitals brings, so the crystal may be unstable against one.", "The values with spin–orbit coupling rest on a further run, with no atom moved. All the others leave it out. In our tests on ThN and ThTe, the coupling raised the formation energy by 0.01 eV per atom in our DFT code, but by 0.06 and 0.03 in VASP.", "The hull is built from a list of measured and predicted phases of these elements, in the same method. Most of those were relaxed by a learned potential and then loosely by DFT, which in a few left the potential's cell as it was.", "In our tests the cohesive energies of 22 transition metals missed by 0.4 eV per atom on average, and a compound carries its elements' errors in proportion.", "In our tests the cohesive energies of Th to Cm missed by up to 1 eV per atom.", "The states at the Fermi level are averaged over about 0.1 eV.", "The formation energy is relative to fcc Th, hcp Ru and tetragonal In.", "Our list of phases has no other structure of this formula, so none was compared.", "Thorium has no stable isotope, so this crystal is radioactive."], "structure": {"cell": {"a": 11.604, "b": 4.846, "c": 5.089, "beta": 102.88}, "sites": [["Th", "4i", 0.1347, 0, 0.3138], ["Ru", "4i", 0.1952, 0, 0.8361], ["In", "4i", 0.4189, 0, 0.2041]], "relaxed_in": "r²SCAN", "before_relaxation": {"source": "a calculated one from the Open Quantum Materials Database", "space_group": "C2/m", "cell": {"a": 11.609, "b": 4.832, "c": 5.154, "beta": 102.3}, "sites": [["Th", "4i", 0.1355, 0, 0.3117], ["Ru", "4i", 0.1976, 0, 0.8361], ["In", "4i", 0.4205, 0, 0.2084]]}}, "values": {"formation_energy_eV_per_atom": -0.58, "energy_above_hull_meV_per_atom": 0, "cohesive_energy_eV_per_atom": 5.46, "band_gap_eV": 0.0, "states_at_fermi_level_per_eV_per_atom": 0.44, "unenhanced_sommerfeld_coefficient_mJ_per_K2_per_mol_of_atoms": 1.03, "density_g_per_cm3": 10.67, "volume_Å3_per_atom": 23.25, "magnetic_order": "none", "formation_energy_with_spin_orbit_eV_per_atom": -0.578, "band_gap_with_spin_orbit_eV": 0.0, "states_at_fermi_level_with_spin_orbit_per_eV_per_atom": 0.4, "dimensions_of_bonding": 3, "is_polar": false, "nearest_neighbours_Å": {"Th–Ru": 2.59, "Ru–In": 2.75}, "neighbours": {"Th": "4 Ru (1 at 2.59, 1 at 2.68 and 2 at 3.32 Å, the nearest two 150° apart), 7 In at 3.44 to 3.60 Å and 4 Th (2 at 3.79, 1 at 3.94 and 1 at 4.00 Å) [1 more Ru at 3.73 Å]", "Ru": "4 Th (1 at 2.59, 1 at 2.68 and 2 at 3.32 Å), 3 In (2 at 2.75 and 1 at 2.84 Å) and 2 Ru at 3.05 Å", "In": "3 Ru (2 at 2.75 and 1 at 2.84 Å), 2 In at 3.10 and 3.18 Å and 7 Th at 3.44 to 3.60 Å"}, "lowest_mixture_of_other_formulas": [{"formula": "Th2Ru2In3", "space_group": "Pnma", "share_of_atoms": 0.583, "formation_energy_eV_per_atom": -0.487, "structure_is_by_analogy": true}, {"formula": "Th2Ru2In", "space_group": "Cmmm", "share_of_atoms": 0.417, "formation_energy_eV_per_atom": -0.548, "structure_is_by_analogy": true}], "energy_above_that_mixture_meV_per_atom": -68}, "notes_on_the_results": {"notes": ["The relaxed crystal is itself among the listed phases, one from OQMD.", "No lower state came from starting with parallel or opposed spins."]}, "run_times": {"relaxation_and_ground_state": ["The learned potential PET-MAD, first guess at the structure, which DFT may not use (6 atoms): 12 s on 4 vCPUs (Intel Xeon).", "Our DFT code, r²SCAN single point, 8 runs (6 atoms): from 12 s (240 k-points, light settings) to 37 s (720 k-points) on 4 vCPUs (Intel Xeon), summing to 3.2 min.", "Our DFT code, r²SCAN single point, 4 runs (12 atoms, 120 k-points, spin-polarised, light settings): 17 to 25 s each on 16 vCPUs (Intel Xeon), summing to 84 s.", "Our DFT code, r²SCAN relaxation (6 atoms, 280 k-points, 8 steps): 19 s on 16 vCPUs (Intel Xeon).", "Our DFT code, r²SCAN single point with band energies (6 atoms, 360 k-points, bands at 444 k-points): 19 s on 16 vCPUs (Intel Xeon).", "Our DFT code, r²SCAN single point with density of states (6 atoms, 162 k-points, 1,296-point k-mesh for the density of states): 7 s on 16 vCPUs (Intel Xeon).", "Our DFT code, r²SCAN+SOC single point with density of states (6 atoms, 162 k-points, 1,296-point k-mesh for the density of states): 36 s on 16 vCPUs (Intel Xeon).", "Together these used 58 vCPU-minutes."]}}